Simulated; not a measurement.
{"formula": "KBC4N4", "space_group": "I4_1/a", "property": "spin–orbit splittings at the band edges", "method": {"name": "r²SCAN with spin–orbit coupling", "program": "dft", "known_error": "In our tests on 11 semiconductors with no atom heavier than tellurium, r²SCAN's split-off energies were typically 5% under the measured ones (in Carrier and Wei, arXiv:cond-mat/0403409), while its gaps are usually too narrow, and its spin splittings have had only one test against measurement (Sakano et al., arXiv:1205.3005)."}, "notes": ["The bands, and so the gap, were made self-consistent with spin–orbit coupling, with no atom moved.", "The crystal has an inversion, which with time reversal keeps every level twofold, so no band's spins are split.", "Coordinates of k are in the reciprocal axes of the conventional cell.", "The remaining notes are on the crystal's structure and ground state.", "The gap in r²SCAN is typically 20 to 30% too narrow, by our tests."], "values": {"r²SCAN_gap_without_the_coupling_eV": 6.69, "r²SCAN_gap_with_the_coupling_eV": 6.69, "valence_top_at": "zone-boundary point k = (0, 0, 1)", "conduction_bottom_at": "near k = (0.1, 0.5, 0)", "valence_spin_splitting_meV": 0, "valence_spin_splitting_coefficient_α_eV_Å": 0, "conduction_spin_splitting_meV": 0, "conduction_spin_splitting_coefficient_α_eV_Å": 0}, "structure": {"origin_choice": 2, "cell": {"a": 6.992, "c": 14.18}, "sites": [["K", "4a", 0, 0.25, 0.125], ["B", "4b", 0, 0.25, 0.625], ["C", "16f", 0.1075, 0.0974, 0.6883], ["N", "16f", 0.1872, 0.4845, 0.2672]], "relaxed_in": "r²SCAN", "starting_structure": "a calculated one from the Materials Project"}, "ground_state": {"method": "r²SCAN", "program": "dft", "energy_above_hull_meV_per_atom": 403, "magnetic_order": "none"}, "notes_on_the_results": {"notes": ["Without the coupling, neither edge is a threefold level that lies clear of the other bands, so no split-off energy is given."]}, "run_times": {"this_property": ["r²SCAN+SOC single point with band energies (20 atoms, 32 k-points, with a search for the band edges over many further k-points): 10 s on 16 vCPUs (AMD EPYC)."]}}